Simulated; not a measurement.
{"film": "organosilicate glass (SiCOH) with CH₂ as a quarter of its bridges", "gas": "CH₃OH", "bond": "Si–O", "reaction": "Si–O + CH₃OH → Si–OCH₃ + H–O", "method": "Plane-wave PAW DFT in VASP 6.6.1, at Γ, in fixed periodic cells with one molecule and no spin. The learned potential PET-MAD, with D3(BJ), proposed paths from each bond's roomiest sides, chose the bonds that DFT repeats, and chose the optimiser's steps. r²SCAN+rVV10 converged every minimum and saddle on its own forces at 400 eV, and relaxed down both sides of each saddle. Vibrations, and the energies that an outcome or a doubt quotes, are also at those settings. The other energies are single points at those structures, at 600 eV and with harder PAW datasets for most non-metals, in r²SCAN+rVV10, r²SCAN, rev-vdW-DF2 and PBE0-D3(BJ), of which the last three may prefer other structures. The top and the products were also tried as a triplet and with opposed spins, in r²SCAN+rVV10.", "cells": "The film is modelled by 5 periodic cells, with no surface, which were chosen from 12 for a low energy and a wide gap. Each was built from chosen groups, with no dangling bond, by Wooten, Winer and Weaire's bond switching on our own rough springs, at a chosen 1.75 g/cm³, so its chemistry is assumed, and a deposited film has more defects. The learned potential PET-MAD-S 1.6 then relaxed each, with or without a brief anneal, and kept whichever of 50 or more local disturbances lowered it, and r²SCAN+rVV10 relaxed it to zero stress. This record uses 3 of them, with their atoms relaxed again in VASP.", "atoms_in_a_cell": {"Si": 32, "C": 16, "O": 48, "H": 32}, "check_against_measurements": "These reactions missed our check against the literature, which is thin, and covers only H₂O and H₂ at Si–O, Ge–O, Si–Si and Si–N. With zero-point energies, r²SCAN+rVV10's lowest energies of reaction were 0.5 to 1.6 eV under four measured enthalpies, in silica, a sodium silicate and amorphous silicon, with one sign right. That mean error of 1.1 eV, or 530% of their size, misses both our first mark of 35% and the looser 0.3 eV that replaced it. Looking afterwards, we found each measured value between our lowest and typical ones, so these quickly made cells' most strained bonds are probably weaker than those that such measurements see. Only two of three measured orders were right, as H₂ came out harder to free from silicon than from its nitride. Two barriers met their mark of 25% on average, which says little: H₂'s release from silicon was 36% too high, and SiO₂'s typical barrier for H₂O matched a value that a model only extrapolates from the growth of cracks.", "known_errors": "In 14 such reactions of small molecules, all four functionals put the top too low against CCSD(T), by 0.16 to 0.23 eV on average (12 to 18%). So their agreement doesn't bound the error, and a rate may be 10³ to 10⁴ times too high at 25 °C, though tunnelling would raise the true one. Their energies of reaction were 0.03 to 0.05 eV off (4 to 8%). At 26 bonds in films, none of them a sulphide or selenide, our second DFT code agreed in r²SCAN+rVV10 to about 0.01 eV (1 to 2%). So did a 2×2×2 mesh, but for In₂O₃ and silicon's Si–Si, where it was 0.05 to 0.08 eV higher (3 to 13%). The search can miss the molecule's lowest pose near a bond, which leaves a barrier too low. The rest is by the learned potential. In a cell twice as wide, tops moved by 0.05 eV on average (3%) and products by 0.08 eV (13%), mostly down. The choice of random bonds leaves a typical value unsure by about 0.2 eV (11% of a top, and 27% of an energy of reaction), and a lowest value depends on these cells' few most strained bonds. In eight cases of silicon's compounds with no metal, a search with twice the effort moved no lowest or median top or energy of reaction by over 0.07 eV (7% of their mean size).", "definitions": "The molecule H–Y splits across one of the film's bonds M–X, to give M–Y and X–H. Here M is Si, X is O, and Y is the molecule's O. Energies over the free gas include the strain of making room in a cell of fixed volume, which a surface would spare, and which can outweigh the bonds' own energies in a dense film or for a large molecule. The molecule reacts alone, inside the film. A second molecule, a surface, a charge or a radical can lower the barrier greatly. Other reactions, as where H goes to an atom that isn't bonded to M, weren't searched, and may be easier or end lower. These products too may lie lower once they have moved further apart. The top is the path's highest saddle, and the barrier counts from the lowest minimum found before it, which is usually the intact molecule near the bond or bound to M. Its way through the film to that minimum isn't included, and may be the slower step. The potential also proposed other forms of the molecule and of the products near the path's two ends, and the ways between those and the path weren't followed. The energy of reaction is that of the products' lowest form found. Where the film relaxed lower once the gas was taken away, energies count from that. Rates are for one bond, by harmonic transition-state theory, with no tunnelling or back reaction. Only the molecule, M, X and X's own H vibrate, none more softly than 60 cm⁻¹. A prefactor goes with the barrier as given, and so holds the zero-point term. The rate at 1 bar is the rate once there times the chance that a molecule is there, in equilibrium with an ideal gas, and free energies have each gas at 1 bar. The film needn't last at these temperatures.", "search": "The cells have 288 such bonds. The potential searched 24 at random, and 24 more whose tops or products were their cell's lowest in a quicker look at the rest. At the random ones it found a saddle at 24. Those counts aren't DFT's.", "summary_eV": {"the lowest top over the free gas": {"r²SCAN+rVV10": 0.78, "r²SCAN": 1.12, "rev-vdW-DF2": 0.73, "PBE0-D3(BJ)": 0.85}, "the barrier at the bond with the lowest top": {"r²SCAN+rVV10": 1.37, "r²SCAN": 1.37, "rev-vdW-DF2": 1.19, "PBE0-D3(BJ)": 1.34}, "the lowest energy of reaction": {"r²SCAN+rVV10": -0.27, "r²SCAN": 0.05, "rev-vdW-DF2": -0.22, "PBE0-D3(BJ)": -0.2}, "a typical top over the free gas": {"r²SCAN+rVV10": 1.74, "r²SCAN": 2.12, "rev-vdW-DF2": 1.68, "PBE0-D3(BJ)": 1.85, "note": "It's over 3 bonds. A doubt at one of them: The path's stretches weren't all joined by saddles' own descents, so it may have a further hump. The path's own end is only 0.13 eV under its top, so the way on to the products' lowest form may pass higher."}, "a typical barrier": {"r²SCAN+rVV10": 2.37, "r²SCAN": 2.42, "rev-vdW-DF2": 2.24, "PBE0-D3(BJ)": 2.42, "note": "It's over 3 bonds. A doubt at one of them: The path's stretches weren't all joined by saddles' own descents, so it may have a further hump. The path's own end is only 0.13 eV under its top, so the way on to the products' lowest form may pass higher."}, "a typical energy of reaction": {"r²SCAN+rVV10": 1.07, "r²SCAN": 1.45, "rev-vdW-DF2": 1.05, "PBE0-D3(BJ)": 1.18, "note": "It's over 3 bonds."}}, "methods_agree_on": {"the sign of the lowest energy of reaction": false, "the sign of a typical energy of reaction": true, "the order of the bonds' tops": true, "the order of their energies of reaction": true}, "bonds": [{"cell": 1, "atoms_M_and_X": [13, 67], "chosen_for": "being typical", "outcome": "The path has 2 saddles. The barrier counts from another minimum of the molecule's, which lies 0.13 eV under the path's start.", "over_the_free_gas_and_the_bare_film_eV": {"before the top": {"r²SCAN+rVV10": -0.7, "r²SCAN": -0.37, "rev-vdW-DF2": -0.66, "PBE0-D3(BJ)": -0.66}, "top": {"r²SCAN+rVV10": 1.87, "r²SCAN": 2.26, "rev-vdW-DF2": 1.79, "PBE0-D3(BJ)": 1.98}, "products": {"r²SCAN+rVV10": 1.03, "r²SCAN": 1.42, "rev-vdW-DF2": 1.02, "PBE0-D3(BJ)": 1.17}}, "barrier_eV": {"r²SCAN+rVV10": 2.57, "r²SCAN": 2.62, "rev-vdW-DF2": 2.45, "PBE0-D3(BJ)": 2.63}, "r²SCAN+rVV10": {"zero-point_energies_to_add_eV": {"before the top": 0.05, "top": 0.01, "products": 0.09}, "top's_imaginary_wavenumber_with_the_rest_of_the_film_held_per_cm": 197, "each_step's_start,_saddle_and_end_over_the_path's_start,_at_the_search's_settings,_eV": [[0.0, 2.41, 1.54], [1.54, 1.67, 1.58]], "bare_film": {"M's_neighbours_Å": "O 1.62, O 1.63, O 1.63, C 1.85", "X's_neighbours_Å": "Si 1.62, Si 1.64", "angles_at_X_from_M_degrees": [133], "distances_Å": {"M–X": 1.62}, "Bader_charges": {"M": 3.15, "X": -1.64}, "gap_at_Γ_eV": {"r²SCAN+rVV10": 5.5, "PBE0-D3(BJ)": 7.17}}, "before the top": {"distances_Å": {"M–X": 1.62, "M–Y": 5.74, "Y–H": 0.97, "X–H": 5.26}, "Bader_charges": {"M": 3.15, "X": -1.64, "Y": -1.19, "H": 0.61}, "Y's_neighbours_Å": "H 0.97, C 1.43", "gap_at_Γ_eV": {"r²SCAN+rVV10": 5.63, "PBE0-D3(BJ)": 7.33}}, "top": {"distances_Å": {"M–X": 1.92, "M–Y": 1.83, "Y–H": 1.47, "X–H": 1.03}, "Bader_charges": {"M": 3.14, "X": -1.52, "Y": -1.36, "H": 0.66}, "gap_at_Γ_eV": {"r²SCAN+rVV10": 5.53, "PBE0-D3(BJ)": 7.29}}, "products": {"distances_Å": {"M–X": 2.96, "M–Y": 1.64, "Y–H": 3.29, "X–H": 0.97}, "Bader_charges": {"M": 3.13, "X": -1.46, "Y": -1.4, "H": 0.64}, "Y's_neighbours_Å": "C 1.42, Si 1.64", "gap_at_Γ_eV": {"r²SCAN+rVV10": 5.49, "PBE0-D3(BJ)": 7.19}}, "atoms_about_M_at_the_top_Å": "Si(M) 0.00 0.00 0.00; O -0.28 1.04 1.27; O -1.31 0.54 -0.94; O(Y) 1.80 -0.02 0.33; C -0.55 -1.73 0.42; O(X) 0.94 -0.04 -1.67; H(H) 1.74 0.28 -1.10; H -1.58 -1.63 0.80; H 0.05 -2.10 1.26; C 2.79 0.29 1.30; Si 1.58 -1.44 -2.38; O 1.44 2.92 0.58; O 0.66 -2.69 -1.94; H 2.53 -0.09 2.29; H 1.28 -1.46 2.84; H 2.97 1.36 1.37; H 3.72 -0.20 1.00; H 3.68 -0.56 -1.49; C 3.34 -1.55 -1.82; O 1.38 -1.20 -3.95", "rates": {"25 °C": {"log10_prefactor_per_s": 11.9, "log10_rate_once_there_per_s": -31.5, "log10_rate_at_1_bar_per_s": -31.5, "its_range_over_the_methods": [-35.1, -29.5], "free_energy_of_reaction_eV": 1.68}, "400 °C": {"log10_prefactor_per_s": 11.4, "log10_rate_once_there_per_s": -7.9, "log10_rate_at_1_bar_per_s": -10.7, "its_range_over_the_methods": [-13.6, -10.1], "free_energy_of_reaction_eV": 2.39}, "900 °C": {"log10_prefactor_per_s": 11.2, "log10_rate_once_there_per_s": 0.2, "log10_rate_at_1_bar_per_s": -4.5, "its_range_over_the_methods": [-6.1, -4.1], "free_energy_of_reaction_eV": 3.3}}}}, {"cell": 2, "atoms_M_and_X": [2, 94], "chosen_for": "a low top", "outcome": "The path has one saddle. The barrier counts from another minimum of the molecule's, which lies 0.04 eV under the path's start.", "over_the_free_gas_and_the_bare_film_eV": {"before the top": {"r²SCAN+rVV10": -0.59, "r²SCAN": -0.25, "rev-vdW-DF2": -0.45, "PBE0-D3(BJ)": -0.49}, "top": {"r²SCAN+rVV10": 0.78, "r²SCAN": 1.12, "rev-vdW-DF2": 0.73, "PBE0-D3(BJ)": 0.85}, "products": {"r²SCAN+rVV10": -0.12, "r²SCAN": 0.2, "rev-vdW-DF2": -0.13, "PBE0-D3(BJ)": -0.12}}, "barrier_eV": {"r²SCAN+rVV10": 1.37, "r²SCAN": 1.37, "rev-vdW-DF2": 1.19, "PBE0-D3(BJ)": 1.34}, "r²SCAN+rVV10": {"zero-point_energies_to_add_eV": {"before the top": 0.05, "top": -0.03, "products": 0.05}, "top's_imaginary_wavenumber_with_the_rest_of_the_film_held_per_cm": 107, "bare_film": {"M's_neighbours_Å": "O 1.59, O 1.61, O 1.62, O 1.63", "X's_neighbours_Å": "Si 1.63, Si 1.63", "angles_at_X_from_M_degrees": [134], "distances_Å": {"M–X": 1.63}, "Bader_charges": {"M": 3.27, "X": -1.63}, "gap_at_Γ_eV": {"r²SCAN+rVV10": 5.43, "PBE0-D3(BJ)": 7.13}}, "before the top": {"distances_Å": {"M–X": 1.62, "M–Y": 3.65, "Y–H": 0.97, "X–H": 4.0}, "Bader_charges": {"M": 3.27, "X": -1.64, "Y": -1.18, "H": 0.61}, "Y's_neighbours_Å": "H 0.97, C 1.42", "gap_at_Γ_eV": {"r²SCAN+rVV10": 4.89, "PBE0-D3(BJ)": 6.88}}, "top": {"distances_Å": {"M–X": 1.97, "M–Y": 1.78, "Y–H": 1.34, "X–H": 1.09}, "Bader_charges": {"M": 3.25, "X": -1.54, "Y": -1.33, "H": 0.66}, "gap_at_Γ_eV": {"r²SCAN+rVV10": 5.31, "PBE0-D3(BJ)": 7.03}}, "products": {"distances_Å": {"M–X": 3.66, "M–Y": 1.63, "Y–H": 1.57, "X–H": 0.99}, "Bader_charges": {"M": 3.25, "X": -1.52, "Y": -1.39, "H": 0.69}, "Y's_neighbours_Å": "C 1.44, Si 1.63", "gap_at_Γ_eV": {"r²SCAN+rVV10": 5.35, "PBE0-D3(BJ)": 7.07}}, "atoms_about_M_at_the_top_Å": "Si(M) 0.00 0.00 0.00; O -1.01 -0.74 -1.03; O 1.46 0.17 -0.75; O -0.42 1.61 -0.08; O(Y) 0.54 -1.40 0.95; O(X) -0.98 -0.04 1.71; H(H) -0.41 -0.96 1.78; C 0.48 -2.72 0.39; H 0.74 -2.70 -0.68; Si 0.47 2.91 -0.51; H -0.53 -3.13 0.50; Si -2.36 0.31 2.52; O 3.19 -1.79 -0.19; H 1.21 -3.34 0.91; O -3.53 0.65 1.49; O -2.07 1.60 3.46; O -2.73 -1.00 3.41", "rates": {"25 °C": {"log10_prefactor_per_s": 13.1, "log10_rate_once_there_per_s": -10.0, "log10_rate_at_1_bar_per_s": -10.1, "its_range_over_the_methods": [-14.9, -8.4], "free_energy_of_reaction_eV": 0.44}, "400 °C": {"log10_prefactor_per_s": 12.2, "log10_rate_once_there_per_s": 2.0, "log10_rate_at_1_bar_per_s": -1.9, "its_range_over_the_methods": [-4.5, -1.6], "free_energy_of_reaction_eV": 1.06}, "900 °C": {"log10_prefactor_per_s": 11.9, "log10_rate_once_there_per_s": 6.1, "log10_rate_at_1_bar_per_s": 0.8, "its_range_over_the_methods": [-0.7, 0.9], "free_energy_of_reaction_eV": 1.85}}}}, {"cell": 2, "atoms_M_and_X": [13, 52], "chosen_for": "being typical", "outcome": "The path has one saddle. The barrier counts from another minimum of the molecule's, which lies 0.06 eV under the path's start. With the rest of the film held, the reacting atoms have no unstable vibration at the top, so their softest stands in for it, and any rate is rougher.", "over_the_free_gas_and_the_bare_film_eV": {"before the top": {"r²SCAN+rVV10": -0.59, "r²SCAN": -0.24, "rev-vdW-DF2": -0.45, "PBE0-D3(BJ)": -0.5}, "top": {"r²SCAN+rVV10": 1.68, "r²SCAN": 2.05, "rev-vdW-DF2": 1.59, "PBE0-D3(BJ)": 1.77}, "products": {"r²SCAN+rVV10": 1.11, "r²SCAN": 1.46, "rev-vdW-DF2": 0.99, "PBE0-D3(BJ)": 1.19}}, "barrier_eV": {"r²SCAN+rVV10": 2.27, "r²SCAN": 2.29, "rev-vdW-DF2": 2.04, "PBE0-D3(BJ)": 2.28}, "r²SCAN+rVV10": {"zero-point_energies_to_add_eV": {"before the top": 0.05, "top": 0.06, "products": 0.08}, "bare_film": {"M's_neighbours_Å": "O 1.59, O 1.60, O 1.62, O 1.63", "X's_neighbours_Å": "Si 1.62, Si 1.63", "angles_at_X_from_M_degrees": [128], "distances_Å": {"M–X": 1.62}, "Bader_charges": {"M": 3.27, "X": -1.64}, "gap_at_Γ_eV": {"r²SCAN+rVV10": 5.43, "PBE0-D3(BJ)": 7.13}}, "before the top": {"distances_Å": {"M–X": 1.62, "M–Y": 6.03, "Y–H": 0.97, "X–H": 6.21}, "Bader_charges": {"M": 3.27, "X": -1.64, "Y": -1.19, "H": 0.62}, "Y's_neighbours_Å": "H 0.97, C 1.42", "gap_at_Γ_eV": {"r²SCAN+rVV10": 4.89, "PBE0-D3(BJ)": 6.88}}, "top": {"distances_Å": {"M–X": 2.14, "M–Y": 1.69, "Y–H": 1.72, "X–H": 0.98}, "Bader_charges": {"M": 3.25, "X": -1.49, "Y": -1.4, "H": 0.67}, "gap_at_Γ_eV": {"r²SCAN+rVV10": 5.32, "PBE0-D3(BJ)": 7.04}}, "products": {"distances_Å": {"M–X": 3.6, "M–Y": 1.63, "Y–H": 1.61, "X–H": 0.98}, "Bader_charges": {"M": 3.26, "X": -1.48, "Y": -1.4, "H": 0.66}, "Y's_neighbours_Å": "C 1.44, Si 1.63", "gap_at_Γ_eV": {"r²SCAN+rVV10": 5.29, "PBE0-D3(BJ)": 7.01}}, "atoms_about_M_at_the_top_Å": "Si(M) 0.00 0.00 0.00; O 0.59 -1.41 -0.59; O 1.22 1.09 0.16; O -0.73 0.77 -1.26; O(Y) -0.29 -0.16 1.66; O(X) -2.03 -0.62 0.29; H(H) -1.95 -0.31 1.22; C 0.69 -0.48 2.64; H 1.69 -0.19 2.32; Si 1.10 2.51 0.92; Si -2.38 -2.24 0.31; H 0.65 -1.56 2.84; O 0.93 2.26 2.53; O -1.30 -3.06 1.17; H -3.37 0.31 -1.10; H 0.46 0.06 3.56; O -2.27 -2.63 -1.24; H -3.79 1.29 1.22; H -4.10 -1.48 1.80; C -3.97 -2.39 1.19", "rates": {"25 °C": {"log10_prefactor_per_s": 11.1, "log10_rate_once_there_per_s": -27.3, "log10_rate_at_1_bar_per_s": -27.3, "its_range_over_the_methods": [-32.5, -24.7], "free_energy_of_reaction_eV": 1.72}, "400 °C": {"log10_prefactor_per_s": 11.0, "log10_rate_once_there_per_s": -6.0, "log10_rate_at_1_bar_per_s": -9.9, "its_range_over_the_methods": [-12.6, -9.2], "free_energy_of_reaction_eV": 2.4}, "900 °C": {"log10_prefactor_per_s": 11.0, "log10_rate_once_there_per_s": 1.2, "log10_rate_at_1_bar_per_s": -4.1, "its_range_over_the_methods": [-5.7, -3.7], "free_energy_of_reaction_eV": 3.25}}}}, {"cell": 2, "atoms_M_and_X": [19, 73], "chosen_for": "a low top", "outcome": "The path has 2 saddles. The barrier counts from another minimum of the molecule's, which lies 0.07 eV under the path's start. With the rest of the film held, the reacting atoms have no unstable vibration at the top, so their softest stands in for it, and any rate is rougher.", "over_the_free_gas_and_the_bare_film_eV": {"before the top": {"r²SCAN+rVV10": -0.65, "r²SCAN": -0.31, "rev-vdW-DF2": -0.56, "PBE0-D3(BJ)": -0.6}, "top": {"r²SCAN+rVV10": 0.78, "r²SCAN": 1.16, "rev-vdW-DF2": 0.78, "PBE0-D3(BJ)": 0.88}, "products": {"r²SCAN+rVV10": 0.25, "r²SCAN": 0.61, "rev-vdW-DF2": 0.34, "PBE0-D3(BJ)": 0.34}}, "barrier_eV": {"r²SCAN+rVV10": 1.43, "r²SCAN": 1.47, "rev-vdW-DF2": 1.34, "PBE0-D3(BJ)": 1.48}, "r²SCAN+rVV10": {"zero-point_energies_to_add_eV": {"before the top": 0.05, "top": 0.01, "products": 0.09}, "each_step's_start,_saddle_and_end_over_the_path's_start,_at_the_search's_settings,_eV": [[0.0, 1.31, 1.3], [1.3, 1.3, 0.79]], "bare_film": {"M's_neighbours_Å": "O 1.62, O 1.63, O 1.64, C 1.87", "X's_neighbours_Å": "Si 1.64, Si 1.65", "angles_at_X_from_M_degrees": [131], "distances_Å": {"M–X": 1.64}, "Bader_charges": {"M": 3.14, "X": -1.64}, "gap_at_Γ_eV": {"r²SCAN+rVV10": 5.43, "PBE0-D3(BJ)": 7.13}}, "before the top": {"distances_Å": {"M–X": 1.64, "M–Y": 5.31, "Y–H": 0.97, "X–H": 5.43}, "Bader_charges": {"M": 3.14, "X": -1.64, "Y": -1.2, "H": 0.62}, "Y's_neighbours_Å": "H 0.97, C 1.42", "gap_at_Γ_eV": {"r²SCAN+rVV10": 5.36, "PBE0-D3(BJ)": 7.21}}, "top": {"distances_Å": {"M–X": 1.89, "M–Y": 1.82, "Y–H": 1.46, "X–H": 1.05}, "Bader_charges": {"M": 3.14, "X": -1.54, "Y": -1.34, "H": 0.66}, "gap_at_Γ_eV": {"r²SCAN+rVV10": 5.5, "PBE0-D3(BJ)": 7.23}}, "products": {"distances_Å": {"M–X": 3.26, "M–Y": 1.66, "Y–H": 1.77, "X–H": 0.97}, "Bader_charges": {"M": 3.14, "X": -1.49, "Y": -1.39, "H": 0.66}, "Y's_neighbours_Å": "C 1.44, Si 1.66", "gap_at_Γ_eV": {"r²SCAN+rVV10": 5.47, "PBE0-D3(BJ)": 7.2}}, "atoms_about_M_at_the_top_Å": "Si(M) 0.00 0.00 0.00; O 1.17 -0.41 1.07; O 1.02 0.84 -1.05; O(Y) -1.01 -1.36 0.66; C -1.27 1.36 0.22; O(X) -0.46 -1.09 -1.47; H(H) -0.80 -1.74 -0.73; H -0.82 2.32 -0.06; H -1.58 1.42 1.27; C -0.79 -2.01 1.91; H 1.80 -2.23 -1.18; H -0.81 -1.28 2.73; H 0.17 -2.53 1.94; H 0.88 -3.12 0.04; Si -1.66 -0.88 -2.65; O -2.39 0.52 -2.28; C 1.59 -3.23 -0.79; H -1.60 -2.73 2.07; O -2.65 -2.13 -2.31; O -0.80 -3.93 -2.04; C -0.97 -0.86 -4.34; Si -2.36 -3.68 -1.87", "rates": {"25 °C": {"log10_prefactor_per_s": 12.1, "log10_rate_once_there_per_s": -12.1, "log10_rate_at_1_bar_per_s": -12.1, "its_range_over_the_methods": [-16.4, -10.6], "free_energy_of_reaction_eV": 0.9}, "400 °C": {"log10_prefactor_per_s": 11.5, "log10_rate_once_there_per_s": 0.7, "log10_rate_at_1_bar_per_s": -2.6, "its_range_over_the_methods": [-5.4, -2.6], "free_energy_of_reaction_eV": 1.61}, "900 °C": {"log10_prefactor_per_s": 11.3, "log10_rate_once_there_per_s": 5.1, "log10_rate_at_1_bar_per_s": 0.1, "its_range_over_the_methods": [-1.5, 0.2], "free_energy_of_reaction_eV": 2.51}}}}, {"cell": 3, "atoms_M_and_X": [10, 53], "chosen_for": "low products", "outcome": "The path has one saddle. The barrier counts from another minimum of the molecule's, which lies 0.18 eV under the path's start.", "over_the_free_gas_and_the_bare_film_eV": {"before the top": {"r²SCAN+rVV10": -0.48, "r²SCAN": -0.15, "rev-vdW-DF2": -0.39, "PBE0-D3(BJ)": -0.43}, "top": {"r²SCAN+rVV10": 1.14, "r²SCAN": 1.47, "rev-vdW-DF2": 1.07, "PBE0-D3(BJ)": 1.24}, "products": {"r²SCAN+rVV10": -0.27, "r²SCAN": 0.05, "rev-vdW-DF2": -0.22, "PBE0-D3(BJ)": -0.2}}, "barrier_eV": {"r²SCAN+rVV10": 1.62, "r²SCAN": 1.63, "rev-vdW-DF2": 1.46, "PBE0-D3(BJ)": 1.67}, "r²SCAN+rVV10": {"zero-point_energies_to_add_eV": {"before the top": 0.07, "top": -0.05, "products": 0.05}, "top's_imaginary_wavenumber_with_the_rest_of_the_film_held_per_cm": 302, "bare_film": {"M's_neighbours_Å": "O 1.63, O 1.63, O 1.64, C 1.86", "X's_neighbours_Å": "Si 1.62, Si 1.64", "angles_at_X_from_M_degrees": [135], "distances_Å": {"M–X": 1.64}, "Bader_charges": {"M": 3.15, "X": -1.64}, "gap_at_Γ_eV": {"r²SCAN+rVV10": 5.35, "PBE0-D3(BJ)": 7.01}}, "before the top": {"distances_Å": {"M–X": 1.64, "M–Y": 3.54, "Y–H": 0.97, "X–H": 3.7}, "Bader_charges": {"M": 3.15, "X": -1.63, "Y": -1.2, "H": 0.64}, "Y's_neighbours_Å": "H 0.97, C 1.43", "gap_at_Γ_eV": {"r²SCAN+rVV10": 5.3, "PBE0-D3(BJ)": 7.07}}, "top": {"distances_Å": {"M–X": 1.98, "M–Y": 1.84, "Y–H": 1.32, "X–H": 1.1}, "Bader_charges": {"M": 3.13, "X": -1.54, "Y": -1.31, "H": 0.65}, "gap_at_Γ_eV": {"r²SCAN+rVV10": 5.37, "PBE0-D3(BJ)": 7.07}}, "products": {"distances_Å": {"M–X": 3.78, "M–Y": 1.64, "Y–H": 1.79, "X–H": 0.97}, "Bader_charges": {"M": 3.14, "X": -1.48, "Y": -1.39, "H": 0.67}, "Y's_neighbours_Å": "C 1.43, Si 1.64", "gap_at_Γ_eV": {"r²SCAN+rVV10": 5.37, "PBE0-D3(BJ)": 7.05}}, "atoms_about_M_at_the_top_Å": "Si(M) 0.00 0.00 0.00; O -0.02 1.49 -0.68; O 0.30 -0.98 -1.32; O(Y) 0.28 0.66 1.69; C -1.62 -0.84 0.49; O(X) 1.90 -0.27 0.50; H(H) 1.50 0.26 1.38; H -2.32 -0.62 -0.34; H -2.09 -0.44 1.39; C -0.16 0.04 2.90; H -0.06 -1.05 2.86; H -1.21 0.29 3.11; Si 3.43 0.05 -0.02; H 1.65 2.88 1.04; H -0.05 3.30 1.18; O 3.31 0.78 -1.44; H 0.45 0.44 3.71; O 4.12 0.98 1.12; O 4.30 -1.29 -0.17", "rates": {"25 °C": {"log10_prefactor_per_s": 14.1, "log10_rate_once_there_per_s": -13.3, "log10_rate_at_1_bar_per_s": -14.7, "its_range_over_the_methods": [-20.3, -13.5], "free_energy_of_reaction_eV": 0.3}, "400 °C": {"log10_prefactor_per_s": 13.1, "log10_rate_once_there_per_s": 0.9, "log10_rate_at_1_bar_per_s": -4.2, "its_range_over_the_methods": [-6.7, -3.7], "free_energy_of_reaction_eV": 0.94}, "900 °C": {"log10_prefactor_per_s": 12.7, "log10_rate_once_there_per_s": 5.8, "log10_rate_at_1_bar_per_s": -0.4, "its_range_over_the_methods": [-1.8, -0.1], "free_energy_of_reaction_eV": 1.74}}}}, {"cell": 3, "atoms_M_and_X": [14, 55], "chosen_for": "being typical", "outcome": "The path has one saddle. The barrier counts from another minimum of the molecule's, which lies 0.68 eV under the path's start. With the rest of the film held, the reacting atoms have no unstable vibration at the top, so their softest stands in for it, and any rate is rougher. The products' lowest form is 0.50 eV under the path's own end.", "over_the_free_gas_and_the_bare_film_eV": {"before the top": {"r²SCAN+rVV10": -0.59, "r²SCAN": -0.31, "rev-vdW-DF2": -0.56, "PBE0-D3(BJ)": -0.54}, "top": {"r²SCAN+rVV10": 1.68, "r²SCAN": 2.04, "rev-vdW-DF2": 1.67, "PBE0-D3(BJ)": 1.8}, "products": {"r²SCAN+rVV10": 1.06, "r²SCAN": 1.47, "rev-vdW-DF2": 1.15, "PBE0-D3(BJ)": 1.19}}, "barrier_eV": {"r²SCAN+rVV10": 2.28, "r²SCAN": 2.35, "rev-vdW-DF2": 2.23, "PBE0-D3(BJ)": 2.35}, "r²SCAN+rVV10": {"zero-point_energies_to_add_eV": {"before the top": 0.03, "top": 0.05, "products": 0.1}, "bare_film": {"M's_neighbours_Å": "O 1.62, O 1.62, O 1.63, C 1.82", "X's_neighbours_Å": "Si 1.62, Si 1.62", "angles_at_X_from_M_degrees": [143], "distances_Å": {"M–X": 1.62}, "Bader_charges": {"M": 3.16, "X": -1.65}, "gap_at_Γ_eV": {"r²SCAN+rVV10": 5.35, "PBE0-D3(BJ)": 7.01}}, "before the top": {"distances_Å": {"M–X": 1.63, "M–Y": 3.8, "Y–H": 0.97, "X–H": 2.08}, "Bader_charges": {"M": 3.16, "X": -1.64, "Y": -1.18, "H": 0.63}, "Y's_neighbours_Å": "H 0.97, C 1.42", "gap_at_Γ_eV": {"r²SCAN+rVV10": 5.22, "PBE0-D3(BJ)": 7.12}}, "top": {"distances_Å": {"M–X": 2.03, "M–Y": 1.74, "Y–H": 1.69, "X–H": 0.99}, "Bader_charges": {"M": 3.16, "X": -1.5, "Y": -1.37, "H": 0.66}, "gap_at_Γ_eV": {"r²SCAN+rVV10": 5.27, "PBE0-D3(BJ)": 6.98}}, "products": {"distances_Å": {"M–X": 2.72, "M–Y": 1.68, "Y–H": 3.32, "X–H": 0.96}, "Bader_charges": {"M": 3.14, "X": -1.43, "Y": -1.41, "H": 0.62}, "Y's_neighbours_Å": "C 1.44, Si 1.68", "other_bonds_changed": {"made": {"Si–O(Y)": 1}}, "gap_at_Γ_eV": {"r²SCAN+rVV10": 5.17, "PBE0-D3(BJ)": 6.84}}, "atoms_about_M_at_the_top_Å": "Si(M) 0.00 0.00 0.00; O -0.46 0.12 -1.56; O 1.67 0.07 0.10; O(Y) -1.36 0.63 0.87; C -0.23 -1.74 0.58; O(X) 0.14 2.03 -0.02; H(H) -0.85 2.01 0.03; H -1.21 -2.09 0.22; H 0.54 -2.39 0.13; C -2.62 -0.01 0.86; H -2.86 -0.40 -0.14; Si -0.39 1.28 -2.71; H -2.68 -0.82 1.59; Si 0.61 3.18 1.07; O 1.12 1.91 -2.84; O -1.00 -1.00 3.33; H -3.38 0.75 1.12; H -1.32 3.35 -1.63; O 2.21 3.22 0.99; C -1.48 2.79 -2.56; H -1.01 2.88 2.85; O -0.09 4.46 0.37", "rates": {"25 °C": {"log10_prefactor_per_s": 10.4, "log10_rate_once_there_per_s": -28.0, "log10_rate_at_1_bar_per_s": -28.0, "its_range_over_the_methods": [-32.0, -27.2], "free_energy_of_reaction_eV": 1.72}, "400 °C": {"log10_prefactor_per_s": 10.3, "log10_rate_once_there_per_s": -6.7, "log10_rate_at_1_bar_per_s": -9.6, "its_range_over_the_methods": [-12.3, -9.5], "free_energy_of_reaction_eV": 2.45}, "900 °C": {"log10_prefactor_per_s": 10.3, "log10_rate_once_there_per_s": 0.5, "log10_rate_at_1_bar_per_s": -3.8, "its_range_over_the_methods": [-5.4, -3.7], "free_energy_of_reaction_eV": 3.36}}}, "doubts": ["Some of these results are doubtful; see the notes after them."], "notes_on_the_results": {"doubts": ["The path's stretches weren't all joined by saddles' own descents, so it may have a further hump.", "The path's own end is only 0.13 eV under its top, so the way on to the products' lowest form may pass higher."]}}], "run_times": ["r²SCAN+rVV10 relaxation of the film alone, in VASP, 3 runs (128 atoms): 240 to 320 s each on 16 vCPUs (AMD EPYC, Intel Xeon).", "a search for the reaction's paths with the learned potential PET-MAD and D3(BJ), 3 runs (134 atoms): 4,794 to 5,058 s each on 8 vCPUs (Intel Xeon).", "r²SCAN+rVV10 search for the saddle and its two sides, in VASP, with the learned potential PET-MAD choosing the steps, 6 runs (134 atoms): 2,367 to 6,184 s each on 16 vCPUs (AMD EPYC, Intel Xeon).", "r²SCAN+rVV10 relaxation of the products, in VASP, with the learned potential PET-MAD choosing the steps, 6 runs (134 atoms): 239 to 440 s each on 16 vCPUs (AMD EPYC, Intel Xeon).", "single points in r²SCAN+rVV10, then rev-vdW-DF2, then r²SCAN, then PBE0-D3(BJ), in VASP, 22 runs (6 to 134 atoms): 226 to 2,111 s each on 16 vCPUs (AMD EPYC, Intel Xeon).", "r²SCAN+rVV10 vibrations of the reacting atoms, by finite differences, in VASP, 24 runs (128 to 134 atoms): 640 to 6,800 s each on 16 vCPUs (AMD EPYC, Intel Xeon).", "r²SCAN+rVV10 single points with no spin, opposed spins and as a triplet, in VASP, 12 runs (134 atoms): 547 to 1,294 s each on 16 vCPUs (AMD EPYC, Intel Xeon).", "r²SCAN+rVV10 relaxation of the film once the gas is taken out, in VASP, with the learned potential PET-MAD choosing the steps, 6 runs (128 atoms): 263 to 585 s each on 16 vCPUs (AMD EPYC, Intel Xeon).", "r²SCAN+rVV10 relaxation and vibrations of the free gas, in VASP (6 atoms): 964 s on 16 vCPUs (AMD EPYC)."]}